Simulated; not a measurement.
{"formula": "FePd4PtP", "space_group": "P4/mmm", "property": "orbital make-up of the electronic states", "method": {"name": "r²SCAN, with Löwdin's projections of the states", "program": "our DFT code", "known_error": "In our tests on 61 crystals, our DFT code and VASP agreed within 0.05 eV on a centre and 1 point on a share nine times in ten, but another choice of orbitals often changes a share by 10 to 60% of itself, and typically moves a centre by 0.1 eV, or by 0.3 for an early metal's d and 0.7 for a metal's p."}, "notes": ["Our DFT code projects the states on free atoms' orbitals, made orthogonal by Löwdin's method, and our own script averages over energy, so counts and shares are approximate.", "A shell's centre is the mean energy of the middle 80% of its filled states, over all its element's atoms, and its marks are the means around their 10% and 90% points. Its count includes its share of the bonds, so a formally empty shell has one too.", "Energies are from the Fermi level, and states are counted down to −12 eV, or −17 for P 3p. A shell may have gaps between its marks, so its centre is a mean and needn't be a level. Weight in a distant band can pull a mark far out, and the centre too.", "Densities of states are of both spins, and are converged to about 5%, except beside narrow peaks and in dips. Those at the Fermi level are averaged over about 0.1 eV, so beside a steep edge they take in its tail.", "The rest of the states lies in shells that aren't named, such as most elements' outer s, or in no orbital, as between the atoms. Most metals' empty p shells aren't projected on, so their neighbours' counts and shares take in part of that weight.", "These states are calculated without spin–orbit coupling, which would split Pt 5d.", "The remaining notes are on the crystal's structure and ground state.", "r²SCAN puts the magnetic metals Cr, Fe and Co too low in energy beside many of their compounds, so one that has been made can seem unstable, most of all where that element is among its competing phases.", "A non-collinear magnetic order, of which none was calculated, may be lower.", "r²SCAN can give a metal moments that are too large, or that the real one lacks, and can choose the wrong order."], "values": {"filled_shells": {"Fe 3d": {"electrons_per_atom": 6.3, "centre_eV": -4.12, "lower_mark_eV": -5.6, "upper_mark_eV": -1.3}, "Pd 4d": {"electrons_per_atom": 9.2, "centre_eV": -3.43, "lower_mark_eV": -5.8, "upper_mark_eV": -1.4}, "Pt 5d": {"electrons_per_atom": 9.1, "centre_eV": -3.17, "lower_mark_eV": -5.4, "upper_mark_eV": -1.2}, "P 3p": {"electrons_per_atom": 3.5, "centre_eV": -5.46, "lower_mark_eV": -7.2, "upper_mark_eV": -1.3}}, "states_at_the_fermi_level_per_eV_per_atom": 0.27, "mean_states_per_eV_per_atom_in_ranges_from_the_fermi_level": {"−1.5 to 0 eV": 0.67, "−0.3 to 0 eV": 0.27, "0 to 0.3 eV": 0.31, "0 to 1.5 eV": 0.63}, "shares_at_the_fermi_level_percent": {"Fe 3d": 34, "Pd 4d": 26, "Pt 5d": 11, "P 3p": 10, "the rest": 20}, "states_at_the_fermi_level_per_eV_per_atom_of_its_element": {"Fe 3d": 0.63, "Pd 4d": 0.12, "Pt 5d": 0.21, "P 3p": 0.18}}, "structure": {"cell": {"a": 3.875, "c": 6.862}, "sites": [["Fe", "1a", 0, 0, 0], ["Pd", "4i", 0, 0.5, 0.2913], ["Pt", "1c", 0.5, 0.5, 0], ["P", "1d", 0.5, 0.5, 0.5]], "relaxed_in": "r²SCAN", "starting_structure": "a calculated one from the Open Quantum Materials Database"}, "ground_state": {"method": "r²SCAN", "program": "our DFT code", "energy_above_hull_meV_per_atom": 2, "magnetic_order": "antiferromagnetic"}, "notes_on_the_results": {"notes": ["Within 1.5 eV of the Fermi level the density of states, per eV and atom and averaged over about 0.1 eV, is highest (1.34) at +0.75 eV. It stays above half of that from +0.53 to +0.93 eV. Within 1.5 eV of the Fermi level it is lowest (0.25) at +0.05 eV."]}, "run_times": {"this_property": ["Our DFT code, r²SCAN single point with density of states (14 atoms, 243 k-points, 1,445-point k-mesh for the density of states, spin-polarised): 33 s on 16 vCPUs (AMD EPYC)."]}}